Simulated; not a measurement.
{"formula": "KPuSn2Br8", "space_group": "P2/m", "property": "relaxed structure and formation energy", "method": {"name": "r²SCAN+rVV10", "program": "dft", "known_error": "On compounds of Pa to Cm in our tests, with or without rVV10, it missed over 50 measured formation enthalpies by 0.07 to 0.08 eV per atom and 147 volumes by 2.2% on average."}, "notes": ["A learned potential took the relaxation's first steps, and DFT finished it. No distortion of lower symmetry was looked for, except any that an order of spins or orbitals brings, so the crystal may be unstable against one.", "The values with spin–orbit coupling rest on a further run, with no atom moved and the spins started along c. All the others leave it out. With Pa to Cm we haven't tested the coupling's effect on the formation energy against measurement, and it can differ much between functionals and between programs.", "The hull is built from a list of measured and predicted phases of these elements, in the same method. Most of those were relaxed by a learned potential and then loosely by DFT, which in a few left the potential's cell as it was.", "In our tests the cohesive energies of Th to Cm missed by up to 1 eV per atom.", "The density takes Pu's mass number as 244.", "A label such as Br1 counts that element's sites, in the structure's order.", "Our list of phases has no other structure of this formula, so none was compared.", "A partly filled 5f shell has several states in r²SCAN, and a calculation can end in one that is up to 0.1 eV per atom above the lowest, with another gap and another ranking of the magnetic orders.", "The moments on plutonium are the spins alone, without the orbital moment, which opposes the spin and is usually as large or larger. The real moments on plutonium, and their order, may be quite different, or they may vanish. With five 5f electrons plutonium's real moment is about 1 μB at most, and with six it is zero, so a larger spin here doesn't mean a larger real moment.", "Plutonium has no stable isotope, so this crystal is radioactive.", "With spin–orbit coupling a gap in r²SCAN+rVV10 is usually too narrow, so it needn't be nearer the real one than the gap without.", "r²SCAN+rVV10 can choose the wrong magnetic order, or give one to a crystal that really has none."], "caution": "Some of these results are doubtful; see the notes after them.", "values": {"formation_energy_eV_per_atom": -1.341, "energy_above_hull_meV_per_atom": 69, "cohesive_energy_eV_per_atom": 3.29, "band_gap_eV": 1.01, "gap_is_direct": false, "least_direct_gap_eV": 1.03, "density_g_per_cm3": 4.51, "volume_Å3_per_atom": 35.62, "magnetic_order": "ferromagnetic", "kind_of_order_is_decided_in_this_method": false, "net_moment_μB_per_formula_unit": 5.0, "formation_energy_with_spin_orbit_eV_per_atom": -1.324, "band_gap_with_spin_orbit_eV": 0.83, "dimensions_of_bonding": 3, "is_polar": false, "nearest_neighbours_Å": {"Pu–Br": 2.87, "Sn–Br": 2.88, "K–Br": 3.16}, "neighbours": {"K": "6 Br (4 at 3.16 and 2 at 3.21 Å) [KBr₆ octahedron, angles 80 to 100°]", "Pu": "6 Br (4 at 2.87 and 2 at 2.90 Å) [PuBr₆ octahedron]", "Sn": "6 Br (2 at 2.88, 2 at 2.97 and 2 at 3.12 Å) [SnBr₆ octahedron, angles 81 to 96°]", "Br1": "2 Sn at 2.88 Å (99° apart) and 1 K at 3.21 Å", "Br2": "1 Pu at 2.90 Å and 2 Sn at 3.12 Å", "Br3": "1 Pu at 2.87 Å, 1 Sn at 2.97 Å and 1 K at 3.16 Å"}, "lowest_mixture_of_other_formulas": [{"formula": "SnBr2", "space_group": "Pnma", "share_of_atoms": 0.5, "formation_energy_eV_per_atom": -0.832, "structure_is_from": "the Materials Project"}, {"formula": "K2PuBr5", "space_group": "Pnma", "share_of_atoms": 0.333, "formation_energy_eV_per_atom": -2.012, "structure_is_by_analogy": true}, {"formula": "PuBr3", "space_group": "C2/m", "share_of_atoms": 0.167, "formation_energy_eV_per_atom": -1.936, "structure_is_from": "the Materials Project"}], "energy_above_that_mixture_meV_per_atom": 69}, "structure": {"cell": {"a": 6.787, "b": 8.885, "c": 7.091, "beta": 91.15}, "sites": [["K", "1a", 0, 0, 0], ["Pu", "1b", 0, 0.5, 0], ["Sn", "2l", 0.5, 0.2467, 0.5], ["Br", "2m", 0.2623, 0, 0.6279], ["Br", "2n", 0.2327, 0.5, 0.6614], ["Br", "4o", 0.2601, 0.2722, 0.1462]], "relaxed_in": "r²SCAN+rVV10", "before_relaxation": {"source": "a calculated one from the Alexandria database", "space_group": "P2/m", "cell": {"a": 6.943, "b": 9.091, "c": 7.214, "beta": 91.11}, "sites": [["K", "1a", 0, 0, 0], ["Pu", "1b", 0, 0.5, 0], ["Sn", "2l", 0.5, 0.2471, 0.5], ["Br", "2m", 0.274, 0, 0.633], ["Br", "2n", 0.2445, 0.5, 0.677], ["Br", "4o", 0.2469, 0.2762, 0.1579]]}}, "notes_on_the_results": {"notes": ["Another state ties with parallel spins, which are shown by convention.", "Through its 6 Br, Pu shares corners with 8 Sn. Through its 6 Br, Sn shares edges with 2 Sn, and corners with 4 Pu. That count leaves out K.", "The formation energy is relative to bcc K, distorted δ-Pu (not its usual form, antiferromagnetic in r²SCAN+rVV10, unlike the real metal), grey Sn and solid Br₂.", "The magnetic order is undecided, since the lowest states are too close to rank with confidence.", "The band gap is indirect, from the zone-boundary point k = (0, 0.5, 0) to the zone-boundary point k = (0.5, 0.5, −0.5). Both edges of the gap belong to the majority spin. The least direct gap within one spin lies at the zone-boundary point k = (0.5, 0.5, −0.5). r²SCAN puts the filled 5f levels of plutonium too high and the empty ones too low, so the real gap may be much wider than r²SCAN's, as it was by 1.5 to 2 eV in our tests of three dioxides. Here k is in the reciprocal axes of the conventional cell."]}, "run_times": {"relaxation_and_ground_state": ["The learned potential PET-OMat, first guess at the structure, which DFT may not use (12 atoms): 7 s on 4 vCPUs (Intel Xeon).", "r²SCAN+rVV10 single point, 3 runs (12 atoms, spin-polarised): from 1.9 min (16 k-points, light settings) to 5.5 min (24 k-points) on 4 vCPUs (Intel Xeon), summing to 9.6 min.", "r²SCAN+rVV10 single point, 9 runs (spin-polarised, light settings): from 29 s (24 atoms, 8 k-points) to 1.7 min (48 atoms, 9 k-points) on 16 vCPUs (Intel Xeon), summing to 10 min.", "r²SCAN+rVV10 relaxation, 5 runs (spin-polarised): from 2.2 min (12 atoms, 120 k-points, 4 steps) to 7.3 min (24 atoms, 12 k-points, 8 steps) on 16 vCPUs, summing to 24 min.", "r²SCAN+rVV10 single point with band energies, 3 runs (12 atoms, spin-polarised): from 87 s (16 k-points, bands at 17 k-points) to 3.0 min (120 k-points, bands at 28 k-points) on 16 vCPUs (Intel Xeon), summing to 6.8 min.", "r²SCAN+rVV10+SOC single point with band energies, 2 runs (12 atoms, 16 k-points): 3.1 min (bands at 17 k-points) and 18 min (with a search for the band edges over many further k-points) on 16 vCPUs (Intel Xeon).", "Together these used 17 vCPU-hours."]}}